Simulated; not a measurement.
{"formula": "Mg14ZrZn", "space_group": "P-6m2", "property": "electric field gradients and quadrupole couplings", "method": {"name": "r²SCAN", "program": "dft", "known_error": "In our tests on 74 crystals, 83 quadrupole couplings of various elements lay typically 10% from the measured ones, and within 25% four times in five, though small ones can be far off."}, "notes": ["The gradients are for atoms at rest. Vzz is the tensor's principal value of largest size. A coupling is the size of eQVzz/h, for the isotope's tabulated quadrupole moment Q (Stone, IAEA, INDC(NDS)-0833, 2021). A site's number counts its element's sites in the structure's order."], "caution": "Some of these results are doubtful; see the notes after them.", "structure": {"cell": {"a": 6.34, "c": 10.048}, "sites": [["Mg", "2g", 0, 0, 0.2412], ["Mg", "3j", 0.8281, 0.1719, 0], ["Mg", "3k", 0.8361, 0.1639, 0.5], ["Mg", "6n", 0.495, 0.505, 0.2555], ["Zr", "1c", "1/3", "2/3", 0], ["Zn", "1d", "1/3", "2/3", 0.5]], "relaxed_in": "r²SCAN", "starting_structure": "a calculated one from the Alexandria database"}, "values": {"sites": {"Mg1": {"Vzz_1e21_V_per_m2": -0.23, "asymmetry": 0.0, "isotope": "25Mg", "quadrupole_coupling_size_MHz": 1.1, "highest_NQR_line_MHz": 0.33}, "Mg2": {"Vzz_1e21_V_per_m2": -1.77, "asymmetry": 0.05, "isotope": "25Mg", "quadrupole_coupling_size_MHz": 8.49, "highest_NQR_line_MHz": 2.55}, "Mg3": {"Vzz_1e21_V_per_m2": -0.38, "asymmetry": 0.04, "isotope": "25Mg", "quadrupole_coupling_size_MHz": 1.83, "highest_NQR_line_MHz": 0.549}, "Mg4": {"Vzz_1e21_V_per_m2": -0.72, "asymmetry": 0.23, "isotope": "25Mg", "quadrupole_coupling_size_MHz": 3.45, "highest_NQR_line_MHz": 1.02}, "Zr": {"Vzz_1e21_V_per_m2": 2.16, "asymmetry": 0.0, "isotope": "91Zr", "quadrupole_coupling_size_MHz": 9.19, "highest_NQR_line_MHz": 2.76}, "Zn": {"Vzz_1e21_V_per_m2": 0.46, "asymmetry": 0.0, "Vzz_axis": "along c", "isotope": "67Zn", "quadrupole_coupling_size_MHz": 1.36, "highest_NQR_line_MHz": 0.408}}}, "ground_state": {"method": "r²SCAN", "program": "dft", "energy_above_hull_meV_per_atom": 57, "magnetic_order": "none"}, "notes_on_the_results": {"notes": ["At Zn, a coarser mesh of k-points changes the gradient by 24%.", "At Mg1, Mg2, Mg3, Mg4 and Zr, a coarser mesh of k-points may change the gradient by up to a quarter, or by 0.04 × 10²¹ V/m² where it is small.", "The remaining notes are on the crystal's structure and ground state.", "Another structure of this formula, one from the Materials Project in space group Amm2, lies 6 meV per atom below the crystal."]}, "run_times": {"this_property": ["r²SCAN single point with electric field gradients (16 atoms, 700 k-points): 19 s on 16 vCPUs (AMD EPYC).", "r²SCAN single point with electric field gradients (16 atoms, 320 k-points): 32 s on 4 vCPUs (AMD EPYC).", "Together these used 7.2 vCPU-minutes."]}}